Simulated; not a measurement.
{"formula": "Sr2MnNbO6", "space_group": "C2/c", "property": "effective masses", "method": {"name": "r²SCAN+U without spin–orbit coupling or phonons, as the bare bands' conductivity masses, averaged over each edge's carriers at 300 K", "program": "The DFT code and BoltzTraP2 26.3.1", "known_error": "We have no test on magnets, whose masses depend strongly on the functional and the U."}, "notes": ["A carrier's mass is the harmonic mean over directions.", "The distance to the next band is the least at one k-point, among the states within 0.1 eV of the edge.", "The moments are held in their order, which a real crystal may have lost at 300 K. Another order, even of nearly the same energy, can halve or double a heavy mass.", "These masses can depend strongly on the U, and with the same U two codes differed by a quarter in one of our tests. Real carriers in such a crystal may hop as small polarons, which are left out.", "The remaining notes are on the crystal's structure and ground state.", "In our tests on oxides, the gap in r²SCAN with a U missed measured ones by 0.5 eV on average, and was about as often too wide as too narrow.", "r²SCAN+U can choose the wrong magnetic order, or give one to a crystal that really has none."], "caution": "Some of these results are doubtful; see the notes after them.", "values": {"electron_mass_mₑ": 1.2, "electron_masses_by_direction_mₑ": {"along [10−1]": 0.44, "along [101]": 6.3, "along b": 6.6}, "electron_density_of_states_mass_mₑ": 3.4, "effective_density_of_conduction_states_at_300_K_per_cm3": 1.6e+20, "distance_to_the_next_conduction_band_of_its_spin_eV": 0.39, "hole_mass_mₑ": 1.2, "hole_masses_by_direction_mₑ": {"along [101]": 0.94, "along b": 1.2, "at 2° from [10−1]": 1.5}, "hole_density_of_states_mass_mₑ": 1.2, "effective_density_of_valence_states_at_300_K_per_cm3": 3.3e+19, "distance_to_the_next_valence_band_of_its_spin_eV": 0.65}, "structure": {"cell": {"a": 9.637, "b": 5.678, "c": 9.622, "beta": 107.59}, "sites": [["Sr", "8f", 0.1249, 0.2506, 0.6253], ["Mn", "4c", 0.25, 0.25, 0], ["Nb", "4e", 0, 0.2602, 0.25], ["O", "8f", 0.1049, 0.0307, 0.3872], ["O", "8f", 0.1144, 0.4778, 0.8832], ["O", "8f", 0.1519, 0.2729, 0.1484]], "relaxed_in": "r²SCAN+U (U = 1.7 eV on Mn)", "starting_structure": "a calculated one from the Materials Project"}, "ground_state": {"method": "r²SCAN+U", "program": "dft", "energy_above_hull_meV_per_atom": 0, "magnetic_order": "antiferromagnetic"}, "notes_on_the_results": {"notes": ["The gap of these bands, 1.24 eV, is well under HSE06's, 2.72, but HSE06 can overstate the gaps of such compounds, so either may be the nearer.", "The magnetic cell is twice as large as the crystal's primitive cell. That folds the bands, so the next band can be the same one, brought from another wavevector."]}, "run_times": {"this_property": ["r²SCAN+U single point with band energies, 6 runs (40 atoms, 96 k-points, spin-polarised): from 35 s (bands at 39 k-points) to 2.8 min (bands at 320 k-points) on 16 vCPUs (AMD EPYC), summing to 10 min.", "BoltzTraP2, band interpolation and Boltzmann transport (40 atoms, 8 bands, 534 irreducible k-points): 4 s on 4 vCPUs (AMD EPYC).", "Together these used 2.7 vCPU-hours."]}}